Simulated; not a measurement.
{"formula": "Y3InSe2", "space_group": "Immm", "property": "plasma frequency and Fermi velocity", "method": {"name": "r²SCAN+rVV10", "program": "The DFT code and BoltzTraP2 26.3.1", "known_error": "In our tests on 28 metals, its plasma frequencies missed the measured ones by 13% in the median and were mostly too high, most of all in the magnets Fe and FeSn, at 1.7 and 2.6 times the measured."}, "notes": ["BoltzTraP2 interpolated the bands from 249 irreducible k-points. The sums over the Fermi surface are at 300 K, without spin–orbit coupling. The plasma frequency is Drude's, unscreened. All electrons are taken to have one mean free path λ, which isn't calculated. Correlations that make electrons heavier are left out."], "values": {"plasma_frequency_eV": 2.89, "rms_fermi_velocity_1e5_m_per_s": 6.46, "resistivity_times_mean_free_path_1e-16_ohm_m2": 38.4, "lowest_plasma_frequency_eV": 2.62, "highest_plasma_frequency_eV": 3.11, "resistivity_times_mean_free_path_along_best_axis_1e-16_ohm_m2": 32.7, "resistivity_times_mean_free_path_along_worst_axis_1e-16_ohm_m2": 46.1}, "structure": {"cell": {"a": 4.02, "b": 5.93, "c": 12.911}, "sites": [["Y", "2a", 0, 0, 0], ["Y", "4i", 0, 0, 0.3251], ["In", "2d", 0.5, 0, 0.5], ["Se", "4j", 0.5, 0, 0.1658]], "relaxed_in": "r²SCAN+rVV10", "starting_structure": "a calculated one from the Alexandria database"}, "ground_state": {"method": "r²SCAN+rVV10", "program": "dft", "energy_above_hull_meV_per_atom": 12, "magnetic_order": "none"}, "notes_on_the_results": {"notes": ["The plasma frequency is 3.11 eV along b, 2.91 along a and 2.62 along c, with a root mean square of 2.89. On their own k-mesh, these sums have 0.20 states per eV and atom at the Fermi level.", "The resistivity times λ is 32.7 × 10⁻¹⁶ Ω m² along b, 38.5 along a and 46.1 along c, with a harmonic mean of 38.4."]}, "run_times": {"this_property": ["r²SCAN+rVV10 single point with band energies (6 atoms, 320 k-points, bands at 93 k-points): 13 s on 4 vCPUs (AMD EPYC).", "r²SCAN+rVV10 single point with band energies, 2 runs (6 atoms, 320 k-points): 9 s (bands at 249 k-points) and 11 s (bands at 320 k-points) on 16 vCPUs (AMD EPYC).", "BoltzTraP2, band interpolation and Boltzmann transport, 2 runs (6 atoms, 4 bands): 3 s (93 irreducible k-points) and 4 s (249 irreducible k-points) on 4 vCPUs (AMD EPYC).", "Together these used 6.7 vCPU-minutes."]}}